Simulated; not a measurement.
{"defect": "O in place of N", "place": "0.5 Å into the GaN from interface 2, the N face, (000-1), of GaN under SiO₂", "stack": "SiO₂ on the polar faces of GaN", "series": ["O on the N site of GaN in a stack of SiO₂ on the polar faces of GaN, by its depth at interface 2, the N face, (000-1), of GaN under SiO₂"], "model": "The clean cell has 266 atoms and is 11.5 × 11.5 Å in the plane. It repeats 12 Å of GaN and 13 Å of amorphous SiO₂, with no vacuum. In the plane the GaN has r²SCAN's lattice constant (a = 3.184 Å). The film is one small, fully bonded network of about 2.3 g/cm³, which stands in for the glass. Interface 1 has 12 Ga–O bonds to the film. Interface 2 has seven N–Si and four N–Ga bonds to the film, with four Ga atoms in the film beside it. Both faces' bonding was chosen by counting electrons, to fill every bond and to offset the crystal's polarisation. The cell has one threefold Ga atom and three threefold O atoms. The cell is one of 48 networks that were annealed by switching bonds under a model of springs, with six H atoms on chosen sorts of site. The learned potential PET-MAD relaxed the lowest, and r²SCAN chose among eight for a low energy, a clean gap, a small field in the channel and a usual density. The cell was aged until 47 anneals and pushes with PET-MAD proposed nothing that r²SCAN put 0.01 eV lower. r²SCAN then relaxed its atoms and its period. A real interface has many local structures, and this is only one.", "method": "Plane-wave PAW DFT in our DFT code, with waves that fade out about a cutoff of 510 eV and end at 561, the one k-point (¼, ¼, ¼) and 0.01 eV of Gaussian smearing. The meta-GGA r²SCAN and the screened hybrid HSE06 each relaxed all the atoms, at a fixed lattice. The learned potential PET-MAD, which knows no charge, relaxed 54 starts near this site and proposed 16 forms. Rough neutral single points, and then the relaxed states' orbitals, suggested which charges could be stable with the Fermi level between about -1.1 and 4.8 eV on HSE06's scale below. No charge past ±4 was tried, nor past ±2 in a cell that differs from the clean one only by an O atom or an added H. r²SCAN relaxed the likeliest forms, and some that were built by rule, with the charge +1 or 0. In each charge that it held, it also relaxed any new form among the lowest two that another learned potential found from those forms and 32 or more distortions. That search had two rounds, whose starts and forms are counted together, repeats included. The second had more and other distortions, and handed up to twice as many forms to r²SCAN. HSE06 relaxed the lowest of them and further starts, with the charge +1, 0 or −1. Each charge's lowest state was then solved again, in every functional, with a free spin and a search for lower electronic states. A charge counts only if it stays at the defect. Its periodic images are removed by this study's own solution of Komsa and Pasquarello's model, with a Gaussian charge and a fitted dipole between layers of calculated permittivity, lined up at the far atoms. As a check, HSE06 relaxed each state again in a cell of twice the area, without that search. A layer's band edges are calculated apart, in the same functional on a k-mesh, and lined up by the potential at its inner atoms. They are the bulk material's, and lack a thin layer's confinement, though a monolayer's are those of the lone sheet. A crystal's have r²SCAN's shift from spin–orbit coupling, which nothing else has, and a glass's lie in the tails of its bands. No energy has vibrations or temperature.", "known_errors": "Against 10 measured levels of dangling bonds at Si and SiC under SiO₂, HSE06 was 0.58 eV off on average (28% of the gap). That failed our check, as it did no better between like cases than predicting no change. On Si its +1/0 levels were on average 0.31 eV too low (28%), and its 0/−1 levels 0.13 eV too high (12%). On SiC those of a C adatom over a second-layer C, which may not be the measured centre, were 2.01 eV too high (62%). On the hollow site, which was tried afterwards, its +1/0 level was 0.43 eV too low (13%), and its 0/−1 level 0.92 eV too high (28%). Against 46 measured levels of main-group defects in bulk crystals, placed in the middle of such stacks' channels, HSE06 gave a value for 43, and was 0.13 eV off on average (7% of the gap). That missed our marks, but beat predicting no change between like cases. Against 24 measured levels of transition metals placed likewise, HSE06 was 0.18 eV off on average (13% of the gap). That passed our check. Against 9 measured levels in insulators, which are less surely assigned, HSE06 gave a value for 7, and was 0.54 eV off on average (8% of the insulator's calculated gap), mostly too low. That missed our marks, but beat predicting no change between like cases. Against 36 measured valence offsets at insulators, HSE06 was 0.73 eV off on average (36% of their size), mostly too low. That missed our marks, but beat predicting no change between like cases. HSE06's isotropic hyperfine couplings were a median of 22% from 9 measured ones. That missed our marks, but beat predicting no change between like cases. This stack's HSE06 barrier for holes from GaN into amorphous SiO₂, at its (0001) face, is 1.16 eV (53%) under the median of 4 laboratories' measurements, which span 1.4 eV. This stack's HSE06 barrier for holes from GaN into amorphous SiO₂, at its (000-1) face, is 1.60 eV (60%) under the median of 2 laboratories' measurements, which span 1.1 eV. This stack's HSE06 barrier for electrons from GaN into amorphous SiO₂, at its (0001) face, is 0.31 eV (11%) over one laboratory's measurement. This stack's HSE06 barrier for electrons from GaN into amorphous SiO₂, at its (000-1) face, is 1.10 eV (52%) over one laboratory's measurement. A 4×4 k-mesh moved r²SCAN's formation energies of seven defects by up to 0.03 eV (about 1%) in a stack on Si that is 12 Å wide, and a Si vacancy's by 0.18 eV (about 5%) in one of 11 Å. The search for forms had one round unless the method says two, and it can miss a lower one, above all in a glass. After one round, a harder search put some charge over 0.1 eV lower in r²SCAN in 18 of 70 random defects, by 0.55 eV on average (19% of those formation energies) and up to 1.3. After two, a third round did so in 8 of 50 others, by 0.47 eV on average (23% of those formation energies) and up to 1.0. A state with fewer than two unpaired electrons had our DFT code's light search for lower electronic states, and its standard one lowered none of 180 such states. In 139 defects, VASP's r²SCAN levels on the same structures differed by 0.02 eV on average (0.8% of the first layer's HSE06 gap).", "notes": ["At a level outside the gap of GaN, one of the two charges would in time give its carrier to those bands. It stays at the defect here, since this thin cell's gap is wider or its own atoms hold it."], "conventions": "Edges, levels and orbitals count from each functional's own valence edge of GaN, where that layer comes nearest to the defect. A formation energy has the Fermi level there, and exchanges atoms with O₂ molecules and N₂ molecules. Atoms keep their numbers in the clean stack. The near atoms' places count from the defect's centre, with z across the layers. Each is at its periodic image nearest that, so a bond may cross the cell's edge. An IAO charge is an atom's charge in our DFT code's intrinsic atomic orbitals. A distortion includes any shift of whole layers against each other, which so small a cell can exaggerate.", "the_site_in_the_clean_stack_in_HSE06": {"atoms": [{"atom": "N11", "bonds_angstrom": ["Si 1.778", "Ga 1.964", "Ga 1.970", "Ga 1.976"], "bond_angles_degrees": [104.4, 105.5, 109.2, 110.3, 112.9, 114.6], "iao_charge": -0.92}]}, "band_edges_eV": {"HSE06": {"GaN": {"valence": 0.0, "conduction": 3.21}, "amorphous SiO₂": {"valence": -1.06, "conduction": 6.42}}, "HISS": {"GaN": {"valence": 0.0, "conduction": 4.06}, "amorphous SiO₂": {"valence": -1.29, "conduction": 7.25}}, "TASK": {"GaN": {"valence": 0.0, "conduction": 3.11}, "amorphous SiO₂": {"valence": -0.89, "conduction": 7.61}}, "r²SCAN": {"GaN": {"valence": 0.0, "conduction": 2.36}, "amorphous SiO₂": {"valence": -0.76, "conduction": 5.6}}, "G₀W₀ from HSE06, in the bulk crystal, on HSE06's scale, with no like correction to the defect's levels": {"known_error": "G₀W₀'s edges aren't shown to be better than the hybrids'. It has no vertex terms or vibrations, its gap of Si is 1.41 eV, or 26% over the 1.12 measured at room temperature, and a start from r²SCAN made seven crystals' gaps 6 to 15% narrower.", "GaN": {"valence": -0.8, "conduction": 3.11}}}, "lowest held charges as the Fermi level rises through the gap of GaN": {"HSE06": ["+1"], "HISS": ["+1"], "TASK": ["+1"], "r²SCAN": ["+1"]}, "charge_transition_levels": [{"charges": "+1/0", "eV": {"HSE06": 3.75, "HISS": 4.26, "TASK": 3.44}, "against GaN": {"over the conduction edge": ["HSE06", "HISS", "TASK"]}, "in_HSE06": {"both_charges_can_be_the_lowest": false, "mass_weighted_distortion_angstrom_root_u": 3.3, "note": "The two charges differ in their bonds, so the distortion and any relaxation energy include that rebonding, which may have a barrier.", "from the edges of GaN, eV": {"over_valence": 3.75, "under_conduction": -0.54}, "from the edges of amorphous SiO₂, eV": {"over_valence": 4.81, "under_conduction": 2.66}, "at the fixed atoms of charge 0": {"vertical_level_eV": 2.57, "relaxation_energy_eV": 1.19}, "eV in a cell of twice the area": 3.75}}, {"charges": "+1/−1", "eV": {"HSE06": 3.7, "HISS": 4.18, "TASK": 3.32}, "against GaN": {"over the conduction edge": ["HSE06", "HISS", "TASK"]}, "in_HSE06": {"both_charges_can_be_the_lowest": true, "mass_weighted_distortion_angstrom_root_u": 7.6, "note": "The two charges differ in their bonds, so the distortion and any relaxation energy include that rebonding, which may have a barrier.", "from the edges of GaN, eV": {"over_valence": 3.7, "under_conduction": -0.49}, "from the edges of amorphous SiO₂, eV": {"over_valence": 4.76, "under_conduction": 2.72}, "eV in a cell of twice the area": 3.7}}, {"charges": "0/−1", "eV": {"HSE06": 3.65, "HISS": 4.1, "TASK": 3.2}, "against GaN": {"over the conduction edge": ["HSE06", "HISS", "TASK"]}, "in_HSE06": {"both_charges_can_be_the_lowest": false, "mass_weighted_distortion_angstrom_root_u": 5.5, "note": "The two charges differ in their bonds, so the distortion and any relaxation energy include that rebonding, which may have a barrier.", "from the edges of GaN, eV": {"over_valence": 3.65, "under_conduction": -0.44}, "from the edges of amorphous SiO₂, eV": {"over_valence": 4.7, "under_conduction": 2.77}, "at the fixed atoms of charge −1": {"vertical_level_eV": 2.16, "relaxation_energy_eV": 1.49}, "eV in a cell of twice the area": 3.65}}], "U = E(q+1) + E(q−1) − 2E(q), in eV, by q": {"0": {"HSE06": -0.1, "HISS": -0.16, "TASK": -0.25}}, "charge_states": [{"charge": "+1", "formation_energy_eV": {"HSE06": -3.79, "HISS": -4.23, "r²SCAN": -3.27}, "in_HSE06": {"net_spin_moment_mu_B": 0, "atoms": [{"atom": "O267", "bonds_angstrom": {"Si206": 1.771, "Ga24": 2.077, "Ga23": 2.086, "Ga27": 2.11}, "bond_angles_degrees": [104.5, 106.4, 108.6, 109.4, 113.0, 115.0], "iao_charge": -0.75}], "new_bonds_angstrom": {"Ga23–O267": 2.09, "Ga24–O267": 2.08, "Ga27–O267": 2.11, "Si206–O267": 1.77}, "largest_move_of_a_host_atom_angstrom": {"within 5 Å": 0.12, "beyond": 0.02}, "included_correction_for_periodic_images_eV": 0.13, "near_atoms_angstrom": {"O267": [0.37, 0.14, 0.15], "Si206": [0.21, 0.04, -1.61], "Ga23": [-0.06, -1.76, 0.89], "Ga24": [-1.03, 1.57, 0.72], "O246": [-1.24, -0.6, -1.84], "Ga27": [2.28, 0.71, 0.85], "O160": [0.19, 1.48, -2.14], "O251": [1.45, -0.94, -1.98], "N5": [-1.81, -2.13, 0.2], "N6": [-2.72, 0.99, -0.07], "Si209": [-1.73, -2.14, -1.59], "N39": [-0.94, 1.45, 2.68], "N38": [-0.05, -1.6, 2.79], "N8": [1.22, -2.98, 0.22], "N12": [-0.43, 3.28, 0.11], "Ga21": [-3.16, -0.79, 0.76], "Ga56": [0.38, 0.19, 3.41]}}, "change of HSE06's formation energy in a cell of twice the area, eV": -0.01}, {"charge": "0", "formation_energy_eV": {"HSE06": -0.04, "HISS": 0.03}, "in_HSE06": {"net_spin_moment_mu_B": 1, "atoms": [{"atom": "O267", "bonds_angstrom": {"Si206": 1.698, "Ga23": 1.941, "Ga24": 1.947}, "bond_angles_degrees": [113.3, 115.2, 121.5], "iao_charge": -0.78}, {"atom": "Ga27", "bonds_angstrom": {"N14": 1.958, "N42": 1.97, "N13": 2.063}, "bond_angles_degrees": [107.4, 109.2, 115.3], "iao_charge": 0.63, "iao_charge_in_the_clean_stack": 0.86}], "new_bonds_angstrom": {"Ga23–O267": 1.94, "Ga24–O267": 1.95, "Si206–O267": 1.7}, "largest_move_of_a_host_atom_angstrom": {"within 5 Å": 0.26, "beyond": 0.07}, "hirshfeld_spins": {"Ga27": 0.33, "O267": 0.11, "N42": 0.09, "N13": 0.06}, "hyperfine_couplings_MHz": [{"atom": "Ga27", "isotope": "Ga-69", "isotropic": 3144.1, "principal_values": [3070.9, 3075.2, 3286.2]}, {"atom": "O267", "isotope": "O-17", "isotropic": -226.1, "principal_values": [-255.0, -211.9, -211.4]}, {"atom": "Ga24", "isotope": "Ga-69", "isotropic": 61.7, "principal_values": [57.1, 58.2, 69.6]}, {"atom": "N42", "isotope": "N-14", "isotropic": 59.5, "principal_values": [55.5, 55.8, 67.2]}], "localised_orbitals": [{"eV": 2.95, "spin": "up", "filling": 1.0, "share_on_the_near_atoms": 0.59, "largest_shares": {"Ga27": 0.33, "O267": 0.13, "N42": 0.09, "N13": 0.07}}], "included_correction_for_periodic_images_eV": 0.0, "near_atoms_angstrom": {"O267": [0.0, 0.0, 0.0], "Si206": [0.08, -0.03, -1.7], "Ga23": [-0.08, -1.74, 0.85], "Ga24": [-1.0, 1.52, 0.7], "Ga27": [2.21, 0.74, 0.9], "O246": [-1.33, -0.69, -2.08], "O251": [1.41, -0.94, -1.98], "O160": [0.14, 1.42, -2.22], "N5": [-1.84, -2.15, 0.16], "N6": [-2.75, 0.99, -0.09], "N39": [-0.93, 1.45, 2.68], "N38": [-0.04, -1.59, 2.77], "N8": [1.22, -2.99, 0.23], "Si209": [-1.79, -2.2, -1.64], "N12": [-0.43, 3.25, 0.1], "Ga21": [-3.16, -0.8, 0.74], "Ga56": [0.42, 0.2, 3.39], "N13": [3.44, -0.64, -0.01], "N42": [2.22, 0.71, 2.87], "N14": [2.75, 2.54, 0.35]}}, "change of HSE06's formation energy in a cell of twice the area, eV": -0.01}, {"charge": "−1", "formation_energy_eV": {"HSE06": 3.61, "HISS": 4.14}, "in_HSE06": {"net_spin_moment_mu_B": 0, "atoms": [{"atom": "O267", "bonds_angstrom": {"Si206": 1.646, "Ga23": 1.841, "Ga24": 2.006}, "bond_angles_degrees": [112.8, 119.8, 126.9], "iao_charge": -0.83}, {"atom": "N6", "bonds_angstrom": {"Si179": 1.854, "Ga22": 1.958, "Ga21": 1.98}, "bond_angles_degrees": [101.0, 102.2, 115.0], "iao_charge": -0.9, "iao_charge_in_the_clean_stack": -0.87}, {"atom": "Ga24", "bonds_angstrom": {"N12": 1.963, "O267": 2.006, "N39": 2.041, "Ga27": 2.589}, "bond_angles_degrees": [69.0, 96.9, 99.6, 110.7, 118.4, 130.5], "iao_charge": 0.69, "iao_charge_in_the_clean_stack": 0.84}], "new_bonds_angstrom": {"Ga23–O267": 1.84, "Ga24–Ga27": 2.59, "Ga24–O267": 2.01, "Si206–O267": 1.65}, "broken_bonds_angstrom": {"N6–Ga24": 2.39}, "largest_move_of_a_host_atom_angstrom": {"within 5 Å": 0.48, "beyond": 0.11}, "localised_orbitals": [{"eV": 2.53, "spin": "both", "filling": 1.0, "share_on_the_near_atoms": 0.64, "largest_shares": {"Ga27": 0.27, "Ga24": 0.15, "O267": 0.12, "N42": 0.08}}], "included_correction_for_periodic_images_eV": 0.12, "near_atoms_angstrom": {"O267": [-0.12, -0.27, -0.15], "Ga24": [-0.53, 1.47, 0.76], "Si206": [0.02, -0.13, -1.78], "Ga23": [-0.14, -1.83, 0.83], "Ga27": [1.99, 0.91, 0.93], "O160": [0.07, 1.38, -2.15], "O251": [1.41, -0.94, -2.1], "O246": [-1.37, -0.8, -2.27], "N6": [-2.7, 0.98, -0.12], "N5": [-1.92, -2.18, 0.15], "N38": [-0.04, -1.59, 2.76], "N39": [-0.92, 1.46, 2.76], "N8": [1.21, -3.02, 0.23], "Ga21": [-3.15, -0.76, 0.71], "N12": [-0.41, 3.31, 0.09], "Si209": [-1.84, -2.25, -1.66], "Ga56": [0.43, 0.21, 3.4], "Si179": [-3.24, 1.18, -1.88], "Ga22": [-3.94, 2.2, 0.79]}}, "change of HSE06's formation energy in a cell of twice the area, eV": -0.01, "higher_forms_without_the_electronic_search": {"HSE06": [{"eV_higher": 0.32, "net_spin_moment_mu_B": 0, "new_bonds_angstrom": {"Ga23–O267": 1.93, "Ga24–O267": 1.95, "Ga27–Ga29": 2.38, "Si206–O267": 1.7}, "broken_bonds_angstrom": {"N13–Ga29": 2.92, "Ga136–O153": 2.84}}]}}], "to_add_to_HSE06's_formation_energies_eV": {"with N from GaN that is in equilibrium with the element Ga": -1.12, "with O from amorphous SiO₂ that is in equilibrium with the element Si": 4.29}, "charges_tried_and_not_held": {"r²SCAN": {"0": "an electron lay in the stack's own empty states, wholly or in part"}}, "agreement_of_the_functionals": {"formation_energies_of_one_sign": "2 of 3"}, "run_times": ["r²SCAN relaxation in our DFT code (266 atoms): 59 s on 16 vCPUs (AMD EPYC).", "search of the defect's forms with the learned potential PET-MAD, 2 runs (266 atoms): 204 to 263 s each on 16 vCPUs (AMD EPYC).", "r²SCAN single point with a search for lower states in our DFT code (266 atoms): 203 s on 16 vCPUs (AMD EPYC).", "r²SCAN rough single points on the proposed forms in our DFT code, 2 runs (266 atoms): 159 to 183 s each on 16 vCPUs (AMD EPYC 9755, Intel Xeon 6975P-C).", "r²SCAN relaxation in our DFT code, 7 runs (266 atoms): 12 to 17 s each on one H100.", "relaxations with a learned potential, and not DFT, 2 runs (266 atoms): 7 to 14 s each on one shared H100.", "r²SCAN single point with a search for lower states in our DFT code (266 atoms): 16 s on one H100.", "HSE06 relaxation in our DFT code (266 atoms): 371 s on 16 vCPUs (AMD EPYC).", "HSE06 single point with a search for lower states in our DFT code (266 atoms): 41 s on one H200.", "HSE06 relaxation in our DFT code, 9 runs (266 to 532 atoms): 16 to 99 s each on one H100.", "HSE06 single point with a search for lower states in our DFT code, 5 runs (266 atoms): 39 to 74 s each on one H100.", "HISS single point with a search for lower states in our DFT code, 3 runs (266 atoms): 59 to 100 s each on one H100.", "HISS single point with a search for lower states in our DFT code (266 atoms): 93 s on one H200.", "TASK single point with a search for lower states in our DFT code, 3 runs (266 atoms): 15 to 21 s each on one H100.", "TASK single point with a search for lower states in our DFT code (266 atoms): 142 s on 16 vCPUs (AMD EPYC).", "HSE06 relaxation in our DFT code (532 atoms): 36 s on one H200."]}